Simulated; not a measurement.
{"formula": "La3Pd2Cu9", "space_group": "Immm", "property": "plasma frequency and Fermi velocity", "method": {"name": "r²SCAN", "program": "The DFT code and BoltzTraP2 26.3.1", "known_error": "In our tests on 28 metals, its plasma frequencies missed the measured ones by 13% in the median and were mostly too high, most of all in the magnets Fe and FeSn, at 1.7 and 2.6 times the measured."}, "notes": ["BoltzTraP2 interpolated the bands from 2576 irreducible k-points. The sums over the Fermi surface are at 300 K, without spin–orbit coupling. The plasma frequency is Drude's, unscreened. All electrons are taken to have one mean free path λ, which isn't calculated. Correlations that make electrons heavier are left out."], "values": {"plasma_frequency_eV": 3.49, "rms_fermi_velocity_1e5_m_per_s": 4.54, "resistivity_times_mean_free_path_1e-16_ohm_m2": 19.7, "lowest_plasma_frequency_eV": 2.77, "highest_plasma_frequency_eV": 4.48, "resistivity_times_mean_free_path_along_best_axis_1e-16_ohm_m2": 12.7, "resistivity_times_mean_free_path_along_worst_axis_1e-16_ohm_m2": 28.9}, "structure": {"cell": {"a": 4.237, "b": 8.953, "c": 12.708}, "sites": [["La", "2a", 0, 0, 0], ["La", "4i", 0, 0, 0.3052], ["Pd", "4h", 0, 0.1985, 0.5], ["Cu", "2d", 0.5, 0, 0.5], ["Cu", "8l", 0, 0.2779, 0.1219], ["Cu", "8l", 0, 0.3523, 0.324]], "relaxed_in": "r²SCAN", "starting_structure": "a calculated one from the Alexandria database"}, "ground_state": {"method": "r²SCAN", "program": "dft", "energy_above_hull_meV_per_atom": 59, "magnetic_order": "none"}, "notes_on_the_results": {"notes": ["The plasma frequency is 4.48 eV along a, 2.95 along c and 2.77 along b, with a root mean square of 3.49. On their own k-mesh, these sums have 0.39 states per eV and atom at the Fermi level.", "The resistivity times λ is 12.7 × 10⁻¹⁶ Ω m² along a, 26.0 along c and 28.9 along b, with a harmonic mean of 19.7."]}, "run_times": {"this_property": ["r²SCAN single point with band energies, 13 runs (14 atoms, 189 k-points): from 20 s (bands at 64 k-points) to 2.2 min (bands at 644 k-points) on 16 vCPUs (Intel Xeon), summing to 15 min.", "BoltzTraP2, band interpolation and Boltzmann transport, 5 runs (14 atoms, 7 bands): from 3 s (64 irreducible k-points) to 42 s (2,576 irreducible k-points) on 4 vCPUs (AMD EPYC), summing to 63 s.", "Together these used 4.0 vCPU-hours."]}}